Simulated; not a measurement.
{"formula": "C15H11ClLiN3O4", "space_group": "P-1", "property": "band gap", "method": {"name": "HSE06, without phonons or spin–orbit coupling, but for the values that name the coupling", "program": "dft", "known_error": ""}, "notes": ["HSE06's band edges were sought on its k-mesh, at points where the ground state's bands lie at or near their edges, and where its own levels pointed to a narrower gap. So a place that symmetry doesn't fix is usually taken from those bands, and is only rough.", "Coordinates of k are in the reciprocal axes of the conventional cell."], "caution": "The crystal's structure or ground state is in some doubt; see the notes after the results.", "values": {"band_gap_eV": 3.61, "gap_type": "indirect", "valence_top_at": "zone-boundary point k = (0.5, 0, −0.5)", "conduction_bottom_at": "near k = (0.3, −0.47, 0.42)", "least_direct_gap_eV": 3.67, "least_direct_gap_at": "near k = (0.35, 0.28, −0.48)", "band_gap_with_spin_orbit_eV": 3.61}, "structure": {"cell": {"a": 8.699, "b": 9.076, "c": 10.4, "alpha": 102.85, "beta": 106.19, "gamma": 110.06}, "sites": [["Li", "2i", 0.0397, 0.1562, 0.3808], ["C", "2i", 0.0035, 0.7333, 0.8655], ["C", "2i", 0.0832, 0.6815, 0.9715], ["C", "2i", 0.1299, 0.2017, 0.1292], ["C", "2i", 0.1402, 0.7436, 0.4013], ["C", "2i", 0.1585, 0.6666, 0.7314], ["C", "2i", 0.2029, 0.2054, 0.0259], ["C", "2i", 0.1908, 0.6659, 0.5989], ["C", "2i", 0.2047, 0.6204, 0.9539], ["C", "2i", 0.2419, 0.61, 0.8318], ["C", "2i", 0.2526, 0.685, 0.3584], ["C", "2i", 0.2988, 0.0816, 0.235], ["C", "2i", 0.3011, 0.599, 0.5611], ["C", "2i", 0.3281, 0.1426, 0.0292], ["C", "2i", 0.3327, 0.6093, 0.4392], ["C", "2i", 0.3775, 0.0796, 0.1355], ["O", "2i", 0.1388, 0.0893, 0.6941], ["O", "2i", 0.2578, 0.1773, 0.5308], ["O", "2i", 0.4008, 0.3404, 0.778], ["O", "2i", 0.4081, 0.08, 0.6941], ["N", "2i", 0.0442, 0.7279, 0.7505], ["N", "2i", 0.1087, 0.7347, 0.5183], ["N", "2i", 0.1775, 0.1402, 0.2325], ["H", "2i", 0.0531, 0.6908, 0.0663], ["H", "2i", 0.0726, 0.8016, 0.3402], ["H", "2i", 0.1637, 0.2549, 0.9433], ["H", "2i", 0.2721, 0.5817, 0.0351], ["H", "2i", 0.278, 0.6998, 0.2649], ["H", "2i", 0.3335, 0.5591, 0.8163], ["H", "2i", 0.3362, 0.036, 0.3214], ["H", "2i", 0.3609, 0.5396, 0.6258], ["H", "2i", 0.3862, 0.144, 0.9497], ["H", "2i", 0.4192, 0.5601, 0.408], ["H", "2i", 0.4754, 0.0304, 0.1435], ["Cl", "2i", 0.3026, 0.1715, 0.6747]], "relaxed_in": "r²SCAN+rVV10", "starting_structure": "a measured one from the Crystallography Open Database"}, "ground_state": {"method": "r²SCAN+rVV10", "program": "dft", "energy_above_hull_meV_per_atom": 471, "band_gap_eV": 2.94, "magnetic_order": "none"}, "notes_on_the_results": {"notes": ["Spin–orbit coupling doesn't change the gap in r²SCAN on this structure, and so is taken not to change HSE06's.", "The remaining notes are on the crystal's structure and ground state.", "The crystal's relaxation moved far from the starting structure.", "Its volume ends 6% smaller and its cell's b ends 6% shorter than in the measured structure from which it began. The calculation leaves out thermal and zero-point expansion."]}, "run_times": {"this_property": ["HSE06 single point with band energies (70 atoms, 18 k-points, bands at 9 k-points): 56 s on 32 vCPUs (Intel Xeon).", "r²SCAN single point, 2 runs (70 atoms): 19 s (18 k-points) and 49 s (72 k-points) on 16 vCPUs (Intel Xeon).", "r²SCAN single point with band energies, 3 runs (70 atoms, 18 k-points): from 23 s (bands at 15 k-points) to 43 s (bands at 69 k-points) on 16 vCPUs (Intel Xeon), summing to 1.8 min.", "r²SCAN+SOC single point with band energies (70 atoms, 18 k-points, with a search for the band edges over many further k-points): 56 s on 16 vCPUs (Intel Xeon).", "Together these used 91 vCPU-minutes.", "Of these, the runs added for a study of the band edges with spin–orbit coupling (methods run: r²SCAN, r²SCAN+SOC) used 61 vCPU-minutes.", "A calculation may also rest on runs that weren't added for it."]}}